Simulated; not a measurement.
{"material": "amorphous SiO₂/largely crystalline HfO₂ with an oxide layer of Y", "family": "dipole layers between amorphous silica and largely crystalline hafnia", "design": {"dopant": "Y", "codopant": null, "share": 50}, "added_cations_1e14_per_cm2": {"Y": 7.26}, "method": "Learned potentials made this structure. NEP89 quenched the two films, and PET-MAD relaxed them, and then, with every mass set to 25 u, melted the middle of the stack at 5000 K, held it at 3200 K for 4.5 ps, cooled it to 1400 K in 9 ps and then to 100 K, and relaxed it. r²SCAN at 500 eV (PAW, Γ point, dipole correction) then relaxed it for up to 12 steps, towards 0.12 eV/Å. Atoms tagged 0 stayed where the potentials put them, and those tagged 2 moved as one body. The undoped stacks' and crystalline oxides' values were calculated beforehand in the DFT code, with the same PAW files. A threshold shift is the vacuum step of a blank, which is the same stack with a layer of HfO₂, less this stack's.", "check_against_measurements": "This method missed its check: for six elements, differences between mean shifts were 0.32 V off, where 0.25 was allowed and predicting no change gives 0.44. That supports a large change's direction, and not its size. The other quantities are unchecked. Measured with Y alone, in other stacks: −0.14 V for 0.1 nm of its oxide, and −0.22 V for 0.7 nm (Zheng et al., IEEE Transactions on Electron Devices, 2022).", "limits": "There is no silicon channel, gate metal or fixed charge, and the layer was put at the interface by hand. The potentials have no explicit long-range electrostatics. PET-MAD's energies favour large dipoles more than r²SCAN's do, so it probably exaggerates differences between layers. The slab's free faces can set its gap. The melt's height is fixed by an assumed volume for each oxide, which the added thickness mostly repeats.", "note": "This is one small glass. Its step scatters from glass to glass by 0.6 to 1.2 V, depending on the layer, so only the mean of many is a prediction. A state's shares are as the DFT code divides it among the atoms, and another division would give other shares.", "zero_of_the_shifts": "The blank only adds HfO₂ to HfO₂, which should shift nothing, yet its vacuum step lies 0.26 ± 0.05 V from that of the stack with no layer, for an unknown cause. So the zero of these shifts is unsure by about that much, and those from the blank were mostly more negative than the measured ones.", "threshold_shift_of_all_cells_V": {"mean": -0.468, "standard_error": 0.07, "cells": 128, "mean_from_the_stack_with_no_layer": -0.203}, "r2SCAN": {"vacuum_step_hafnia_less_silica_eV": -1.956, "slab_gap_eV": 3.795, "highest_filled_state_shares": {"O": 0.95, "Si": 0.03, "Hf": 0.0, "Y": 0.02}, "lowest_empty_state_shares": {"O": 0.4, "Si": 0.0, "Hf": 0.59, "Y": 0.0}, "threshold_shift_V": 0.456, "largest_force_left_eV_per_angstrom": 1.049, "dopants": {"Y": {"effective_coordination_number": 5.35, "oxygen_bond_angstrom": 2.277, "share_of_its_oxygens_on_Si": 0.62, "share_of_its_oxygens_on_Hf": 0.57}}, "Si_O_Si_bridges": 38, "oxygens_on_one_Si": 21, "O_O_bonds": 0}, "structure_from_the_learned_potentials": {"cell_angstrom": [10.5, 10.5, 29.0], "elements": "O Si O O O O Si O O O Si O O O Si O O Si O Si O Si O O O Si O Si Si O Si Si O O O O Si O O O O O Si O O O O O Si Si Si Si O O O O O O O O Si O O Si Si Si O O Si O Si O O Hf O Hf Hf Hf Hf O Hf O Hf Hf O O Hf O Hf O Hf O Hf O O Hf O O O Hf O Hf O O O O O O O O O O Hf O O O O O O O O O O O Hf Hf Hf O Hf O O Hf O O O O Hf O Hf O Hf O O O Y O Y Y O O O Y O O O O Y O Y Y Y O O O", "tags": "01010000100110100100010101110100001000111101111011010101101111101001001111221122122112121211222211111221222112212122211112221221111212111222212111111111111111111111", "positions_angstrom": [[2.121, 7.28, 5.068], [6.25, 8.526, 9.808], [10.264, 1.556, 7.803], [9.924, 3.381, 17.646], [2.691, 8.242, 7.558], [8.355, 8.876, 6.623], [4.831, 10.38, 5.952], [0.05, 10.174, 5.842], [5.665, 1.748, 11.007], [6.27, 8.581, 8.19], [0.687, 0.964, 6.579], [0.876, 7.489, 12.339], [1.183, 2.454, 9.855], [10.127, 7.461, 5.439], [1.997, 0.588, 14.588], [0.096, 8.623, 7.855], [5.405, 4.219, 6.218], [5.898, 5.645, 9.921], [1.073, 3.748, 7.408], [0.381, 2.865, 8.562], [3.674, 9.359, 5.373], [8.22, 3.938, 9.677], [3.021, 3.514, 5.545], [7.715, 8.622, 10.495], [0.8, 4.905, 5.084], [7.648, 10.29, 14.164], [2.134, 4.146, 15.607], [7.884, 3.494, 14.725], [0.868, 6.426, 5.652], [5.132, 4.675, 10.951], [1.425, 3.586, 5.833], [3.498, 0.993, 8.174], [4.831, 1.484, 5.478], [4.603, 10.494, 7.544], [3.129, 3.396, 12.114], [6.742, 6.724, 6.461], [9.913, 8.779, 6.393], [4.023, 2.496, 7.776], [3.437, 0.818, 9.761], [4.952, 7.4, 19.056], [9.778, 9.876, 11.608], [8.199, 3.052, 11.101], [6.857, 8.356, 6.705], [5.629, 7.156, 10.371], [8.166, 8.774, 14.53], [9.634, 3.889, 8.969], [7.517, 5.377, 9.858], [1.055, 6.288, 7.27], [1.414, 6.433, 11.243], [2.4, 5.368, 16.625], [1.317, 7.613, 8.161], [8.26, 9.967, 11.212], [0.813, 2.128, 5.43], [2.197, 9.503, 14.957], [2.126, 0.716, 7.322], [3.987, 0.467, 12.375], [1.015, 6.149, 16.867], [6.137, 9.443, 5.709], [7.091, 2.912, 8.998], [1.408, 7.154, 9.722], [4.542, 0.475, 10.904], [3.005, 6.11, 11.623], [4.617, 4.831, 13.497], [5.452, 5.758, 6.831], [7.139, 1.992, 10.355], [3.242, 7.932, 6.04], [4.287, 6.706, 6.224], [5.32, 9.69, 10.378], [4.372, 2.923, 6.233], [5.309, 5.519, 8.438], [3.9, 4.845, 12.033], [7.39, 10.376, 12.563], [2.334, 8.827, 18.114], [6.248, 2.292, 20.021], [2.605, 3.429, 21.911], [4.355, 4.843, 22.397], [6.213, 5.768, 19.173], [9.552, 3.854, 19.541], [4.355, 10.09, 22.41], [6.109, 5.955, 22.116], [6.144, 9.142, 19.461], [9.604, 3.426, 21.915], [0.855, 4.841, 22.397], [2.881, 0.371, 19.079], [9.516, 5.801, 18.68], [2.604, 0.703, 22.114], [9.268, 7.1, 20.163], [4.354, 8.717, 23.882], [9.477, 0.279, 19.517], [7.851, 3.468, 23.869], [7.349, 7.929, 16.215], [6.131, 3.725, 18.78], [9.606, 2.175, 23.499], [2.604, 8.677, 21.927], [4.351, 3.471, 23.868], [0.856, 10.089, 22.41], [9.548, 3.483, 14.756], [6.395, 9.146, 17.444], [9.586, 8.731, 18.998], [9.701, 1.818, 16.132], [1.192, 1.342, 15.879], [7.857, 4.841, 22.4], [0.854, 6.275, 23.928], [7.822, 9.996, 20.382], [4.355, 1.032, 23.927], [6.102, 3.431, 21.913], [6.102, 8.678, 21.927], [8.433, 2.134, 19.846], [7.935, 4.967, 20.348], [0.856, 1.031, 23.928], [0.858, 3.47, 23.867], [7.351, 7.432, 19.812], [2.605, 7.422, 23.506], [3.817, 0.498, 17.288], [7.86, 6.275, 23.93], [9.605, 0.698, 22.119], [6.107, 0.704, 22.116], [6.854, 6.129, 17.332], [2.09, 2.15, 18.457], [3.499, 6.474, 16.225], [0.947, 0.07, 20.112], [9.606, 5.953, 22.112], [9.603, 8.675, 21.925], [4.355, 6.276, 23.926], [2.822, 3.614, 19.742], [7.854, 10.089, 22.412], [6.105, 2.179, 23.497], [0.908, 4.288, 20.258], [0.508, 7.856, 17.865], [4.802, 3.11, 16.174], [9.358, 0.546, 17.621], [2.606, 2.18, 23.496], [4.1, 2.011, 20.023], [2.604, 5.955, 22.112], [2.947, 4.559, 17.948], [5.633, 7.581, 15.286], [2.923, 2.524, 16.522], [7.855, 1.03, 23.932], [9.606, 7.421, 23.506], [0.855, 8.716, 23.882], [6.107, 7.424, 23.508], [4.219, 9.708, 20.204], [7.85, 8.715, 23.883], [4.228, 5.075, 20.286], [6.042, 1.339, 16.769], [6.164, 0.708, 18.894], [1.011, 2.957, 11.85], [0.147, 9.141, 13.317], [7.898, 0.612, 10.117], [1.117, 0.767, 13.27], [7.599, 5.082, 15.054], [5.374, 5.351, 15.396], [3.34, 1.495, 14.752], [8.971, 0.637, 14.664], [7.717, 2.635, 16.172], [0.923, 7.145, 19.731], [4.831, 2.275, 13.266], [6.879, 2.883, 13.683], [9.396, 5.259, 16.483], [3.042, 7.489, 20.04], [3.935, 8.714, 16.173], [6.286, 0.184, 14.966], [0.681, 4.998, 11.376], [9.381, 7.507, 16.56]]}, "structure_after_r2SCAN": {"cell_angstrom": [10.5, 10.5, 29.0], "elements": "O Si O O O O Si O O O Si O O O Si O O Si O Si O Si O O O Si O Si Si O Si Si O O O O Si O O O O O Si O O O O O Si Si Si Si O O O O O O O O Si O O Si Si Si O O Si O Si O O Hf O Hf Hf Hf Hf O Hf O Hf Hf O O Hf O Hf O Hf O Hf O O Hf O O O Hf O Hf O O O O O O O O O O Hf O O O O O O O O O O O Hf Hf Hf O Hf O O Hf O O O O Hf O Hf O Hf O O O Y O Y Y O O O Y O O O O Y O Y Y Y O O O", "tags": "01010000100110100100010101110100001000111101111011010101101111101001001111221122122112121211222211111221222112212122211112221221111212111222212111111111111111111111", "positions_angstrom": [[2.121, 7.28, 5.068], [6.351, 8.568, 9.805], [10.264, 1.556, 7.803], [11.132, 3.679, 16.75], [2.691, 8.242, 7.558], [8.355, 8.876, 6.623], [4.831, 10.38, 5.952], [0.05, 10.174, 5.842], [5.696, 1.712, 10.337], [6.27, 8.581, 8.19], [0.687, 0.964, 6.579], [1.293, 7.691, 12.389], [1.216, 2.47, 9.834], [10.127, 7.461, 5.439], [3.337, 0.949, 13.62], [0.096, 8.623, 7.855], [5.405, 4.219, 6.218], [6.04, 5.724, 9.826], [1.073, 3.748, 7.408], [0.381, 2.865, 8.562], [3.674, 9.359, 5.373], [8.22, 3.985, 9.442], [3.021, 3.514, 5.545], [7.826, 8.757, 10.448], [0.8, 4.905, 5.084], [8.354, 10.654, 13.683], [2.868, 4.866, 15.613], [8.942, 4.058, 14.284], [0.868, 6.426, 5.652], [5.363, 4.672, 10.868], [1.425, 3.586, 5.833], [3.498, 0.993, 8.174], [4.831, 1.484, 5.478], [4.603, 10.494, 7.544], [3.413, 3.614, 12.015], [6.742, 6.724, 6.461], [9.913, 8.779, 6.393], [4.023, 2.496, 7.776], [3.359, 0.702, 9.751], [6.07, 7.731, 18.687], [10.086, 10.076, 11.061], [7.845, 3.032, 10.796], [6.857, 8.356, 6.705], [5.82, 7.178, 10.414], [8.973, 9.17, 13.859], [9.722, 3.938, 9.026], [7.63, 5.444, 9.652], [1.055, 6.288, 7.27], [1.649, 6.613, 11.227], [3.557, 6.183, 16.341], [1.317, 7.613, 8.161], [8.541, 10.169, 10.793], [0.813, 2.128, 5.43], [3.55, 10.021, 14.436], [2.126, 0.716, 7.322], [4.428, 0.858, 12.257], [2.341, 7.25, 16.158], [6.137, 9.443, 5.709], [7.267, 2.998, 8.481], [1.48, 7.291, 9.729], [4.618, 0.504, 10.726], [3.288, 6.316, 11.442], [4.997, 5.097, 13.263], [5.452, 5.758, 6.831], [7.166, 1.939, 9.711], [3.242, 7.932, 6.04], [4.287, 6.706, 6.224], [5.342, 9.629, 10.464], [4.372, 2.923, 6.233], [5.309, 5.519, 8.438], [4.107, 5.059, 11.938], [7.841, 10.886, 12.135], [3.508, 9.474, 17.514], [7.373, 2.528, 19.319], [3.756, 3.774, 21.183], [5.507, 5.188, 21.669], [7.299, 6.069, 18.581], [10.707, 4.2, 18.637], [5.506, 10.435, 21.682], [7.261, 6.3, 21.389], [7.266, 9.446, 18.737], [10.755, 3.77, 21.187], [2.006, 5.185, 21.669], [4.016, 0.876, 18.435], [10.66, 6.046, 17.75], [3.756, 1.048, 21.386], [10.437, 7.348, 19.286], [5.505, 9.061, 23.154], [10.597, 0.63, 18.825], [9.002, 3.813, 23.142], [8.429, 7.983, 15.561], [7.406, 3.953, 18.098], [10.757, 2.519, 22.771], [3.756, 9.022, 21.199], [5.503, 3.816, 23.14], [2.007, 10.434, 21.682], [10.518, 3.706, 13.851], [7.379, 9.202, 16.746], [10.451, 9.14, 18.28], [10.791, 2.102, 15.406], [2.256, 1.848, 14.876], [9.008, 5.186, 21.672], [2.006, 6.62, 23.2], [8.868, 10.458, 19.684], [5.507, 1.377, 23.199], [7.253, 3.776, 21.185], [7.254, 9.023, 21.199], [9.648, 2.465, 18.98], [9.187, 5.354, 19.595], [2.007, 1.376, 23.201], [2.009, 3.814, 23.14], [8.501, 7.753, 19.041], [3.757, 7.767, 22.778], [4.795, 1.218, 16.645], [9.012, 6.62, 23.203], [10.756, 1.043, 21.391], [7.258, 1.048, 21.389], [7.581, 6.434, 16.708], [3.103, 2.764, 17.853], [4.831, 6.917, 15.742], [2.047, 0.483, 19.406], [10.758, 6.298, 21.385], [10.754, 9.019, 21.198], [5.506, 6.621, 23.198], [3.923, 4.137, 19.082], [9.005, 10.433, 21.684], [7.257, 2.524, 22.77], [1.965, 4.744, 19.572], [1.525, 8.882, 17.023], [5.512, 3.876, 15.938], [11.094, 0.632, 16.834], [3.757, 2.524, 22.768], [5.238, 2.457, 19.3], [3.755, 6.3, 21.384], [3.77, 5.877, 17.924], [6.804, 7.835, 14.441], [3.737, 2.972, 15.853], [9.007, 1.374, 23.204], [10.758, 7.766, 22.778], [2.007, 9.061, 23.154], [7.258, 7.769, 22.78], [5.394, 10.203, 19.503], [9.002, 9.06, 23.156], [5.57, 5.224, 19.625], [6.859, 2.148, 16.126], [7.288, 1.052, 18.03], [1.286, 3.126, 11.821], [0.64, 9.6, 12.817], [8.014, 0.602, 9.547], [1.982, 0.915, 12.639], [9.0, 5.639, 14.693], [6.432, 5.664, 14.723], [4.489, 2.13, 14.124], [9.754, 0.989, 14.0], [8.854, 3.012, 15.582], [1.855, 7.82, 18.801], [5.716, 2.866, 12.452], [7.518, 3.838, 13.539], [11.2, 5.77, 15.57], [3.997, 7.932, 19.132], [5.344, 9.193, 15.39], [7.07, 0.52, 14.613], [0.935, 5.191, 11.393], [10.515, 8.003, 15.768]]}, "run_times": ["melt and quench of 2 cells with the learned potential PET-MAD, 64 runs (164 atoms): 2,638 to 8,267 s each on 4 vCPUs (AMD EPYC, Intel Xeon).", "r²SCAN relaxation, 128 runs (164 atoms): 107 to 719 s each on 16 vCPUs (AMD EPYC, Intel Xeon).", "HSE06 single point, 4 runs (164 atoms): 399 to 619 s each on 16 vCPUs (AMD EPYC, Intel Xeon)."]}